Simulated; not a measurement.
{"formula": "Ge2Se3S", "space_group": "Cm", "property": "quasiparticle band gap", "method": {"name": "G₀W₀ from r²SCAN, without phonons or spin–orbit coupling, but for the values that name the coupling", "program": "dft", "known_error": "In our tests on 44 semiconductors without heavy atoms, none an oxide, G₀W₀ from r²SCAN missed the measured band gap by 0.15 eV on average, and was more often too wide."}, "notes": ["For the gap with spin–orbit coupling, each band edge is moved as the coupling moves it in r²SCAN.", "Excitons absorb light below this gap: by some tens of meV in a covalent semiconductor, by up to several tenths of an eV in an oxide, and by 1 to 4 eV where molecular ions or separate groups, such as NO₂⁻ or VO₄³⁻, hold them.", "The DFT code gives the quasiparticle levels, and our own scripts extrapolate them in plane waves and k-points and interpolate them onto a denser mesh of k-points.", "Coordinates of k are in the reciprocal axes of the conventional cell."], "structure": {"cell": {"a": 10.997, "b": 6.062, "c": 6.196, "beta": 124.58}, "sites": [["Ge", "4b", 0, 0.2476, 0], ["Se", "2a", 0.1346, 0, 0.355], ["Se", "2a", 0.3659, 0, 0.081], ["Se", "2a", 0.6286, 0, 0.9065], ["S", "2a", 0.8751, 0, 0.6771]], "relaxed_in": "r²SCAN+rVV10", "starting_structure": "a calculated one from the Open Quantum Materials Database"}, "values": {"band_gap_eV": 2.65, "gap_type": "indirect", "valence_top_at": "near k = (0.69, 0, −0.65)", "conduction_bottom_at": "zone-boundary point k = (1, 0, 0)", "least_direct_gap_eV": 2.78, "least_direct_gap_at": "zone-boundary point k = (1, 0, 0)", "numerical_error_eV": 0.07, "quasiparticle_weight_at_valence_top": 0.76, "quasiparticle_weight_at_conduction_bottom": 0.79, "gap_between_the_same_states_in_r²SCAN_eV": 1.39, "gap_between_the_same_states_with_bare_exchange_eV": 7.9, "band_gap_with_spin_orbit_eV": 2.62, "valence_top_with_spin_orbit_at": "Γ", "least_direct_gap_with_spin_orbit_eV": 2.78}, "ground_state": {"method": "r²SCAN+rVV10", "program": "dft", "energy_above_hull_meV_per_atom": 43, "band_gap_eV": 1.37, "magnetic_order": "none"}, "notes_on_the_results": {"notes": ["G₀W₀ starts from r²SCAN without rVV10, whose gap on this structure is 1.39 eV.", "On 75 k-points, with the screening and the empty bands cut off at 100 eV, G₀W₀'s gap is an unconverged 2.63 eV. Extrapolating the mesh, from 36 and 75 points, changes that by 0.00 eV. Extrapolating the basis, by runs with harder PAW files and cutoffs of up to 260 eV on a coarser mesh, and by a remainder that is fitted to higher cutoffs in small cells, changes it by +0.02 eV. An edge lies between the mesh's points, where the correction is interpolated. The numerical error is about ±0.07 eV, mostly from the basis.", "Spin–orbit coupling changes r²SCAN's gap by under 0.02 eV."]}, "run_times": {"this_property": ["G₀W₀@r²SCAN quasiparticle energies with their ground state, 5 runs (6 atoms): from 9 s (4 k-points, 427 bands, 100 eV screening cutoff) to 68 s (4 k-points, 1,660 bands, 260 eV screening cutoff) on 4 vCPUs (AMD EPYC), summing to 2.8 min.", "G₀W₀@r²SCAN quasiparticle energies with their ground state (6 atoms, 75 k-points, 427 bands, 100 eV screening cutoff): 33 s on 16 vCPUs (AMD EPYC).", "r²SCAN+rVV10 single point with band energies, 2 runs (6 atoms, 60 k-points): 11 s (bands at 3 k-points) and 14 s (bands at 26 k-points) on 4 vCPUs (AMD EPYC).", "r²SCAN single point, 2 runs (6 atoms): 10 s (60 k-points) and 18 s (6×6×6 k-mesh) on 4 vCPUs (AMD EPYC).", "r²SCAN single point with band energies, 3 runs (6 atoms, 60 k-points): from 9 s (bands at 2 k-points) to 23 s (bands at 117 k-points) on 4 vCPUs (AMD EPYC), summing to 42 s.", "r²SCAN+SOC single point with band energies (6 atoms, 60 k-points, with a search for the band edges over many further k-points): 14 s on 16 vCPUs (AMD EPYC).", "Together these used 30 vCPU-minutes."]}}